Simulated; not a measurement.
{"formula": "KCuF3", "space_group": "I4/mcm", "property": "the optical frequencies, with the atoms that move in each", "method": {"name": "lattice dynamics at Γ, starting from the crystal as relaxed in PBEsol", "program": "our DFT code", "run_in": "PBEsol", "as_run": ["Our DFT code calculated the vibrations at Γ by perturbation theory in PBEsol, for the relaxed crystal, in its magnetic order."], "in_general": "The harmonic frequencies at the zone centre of the primitive cell are calculated in the ground state's own method and magnetic order, for a metal or an insulator. They leave out the longitudinal shift, anharmonicity and the rest of the zone, so they can't show that a crystal is stable. Against 15 or more crystals' measurements, r²SCAN's and HSE06's highest frequency was typically 2 or 3% off, more if soft. Our DFT code gives the force constants, or VASP the forces on displaced atoms, from which our own scripts take them. The scripts impose the crystal's symmetry and the acoustic sum rule, and find the modes.", "caveats": ["The ground state's runs didn't search the filling of the open d or f shell, so a state of lower energy, perhaps with a gap, may have been missed."]}, "notes": ["Our DFT code calculated the vibrations at Γ by perturbation theory in PBEsol, for the relaxed crystal, in its magnetic order."], "values": {"lowest_optical_vibration_at_Γ_in_cm⁻¹": 69, "highest_vibration_at_Γ_without_the_longitudinal_shift_in_cm⁻¹": 473}, "structure": {"cell": {"a": 5.776, "c": 7.835}, "sites": [["K", "4a", 0, 0, 0.25], ["Cu", "4d", 0, 0.5, 0], ["F", "4b", 0, 0.5, 0.25], ["F", "8h", 0.234, 0.734, 0]], "relaxed_in": "PBEsol", "starting_structure": "a measured one from the Crystallography Open Database"}, "notes_on_the_results": {"notes": ["Optical vibrations at Γ in cm⁻¹, each with the element that has the largest share of its kinetic energy: 69 (×2, 99% F), 81 (100% F), 121 (×2, 75% K), 122 (75% K), 122 (×2, 99% K), 130 (100% K), 171 (×2, 84% F), 178 (94% F), 199 (×2, 69% Cu), 217 (100% F), 235 (71% F), 235 (×2, 64% F), 238 (×2, 100% F), 245 (100% F), 266 (100% F), 278 (94% Cu), 441 (100% F), 460 (×2, 72% F), 473 (83% F). In a polar crystal these are the transverse frequencies.", "Each element's frequency in cm⁻¹, if one of its atoms moved in every primitive cell, all in step, with the other atoms held, as a root mean square over sites and directions: K 116, Cu 243 and F 260. The root mean square of all the frequencies at Γ, with the three acoustic ones as zero, is 235 cm⁻¹."]}, "run_times": {"this_calculation": ["Our DFT code, PBEsol DFPT Γ-point phonons with their ground state (20 atoms, 360 k-points, spin-polarised): 35 min on 16 vCPUs (AMD EPYC)."]}}